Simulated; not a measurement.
{"formula": "AuTe2S", "space_group": "P-1", "property": "electric field gradients and quadrupole couplings", "method": {"name": "r²SCAN+rVV10", "program": "dft", "known_error": "These runs use's own PAW data, which differ from the ground state's."}, "notes": ["The gradients are for atoms at rest. Vzz is the tensor's principal value of largest size. A coupling is the size of eQVzz/h, for the isotope's tabulated quadrupole moment Q (Stone, IAEA, INDC(NDS)-0833, 2021). A site's number counts its element's sites in the structure's order.", "Spin–orbit coupling is left out, which can move the gradients at and beside Au and Te. In our tests it moved some heavy elements' by next to nothing, and Bi's in Bi₂Se₃ by over half."], "caution": "Some of these results are doubtful; see the notes after them.", "values": {"sites": {"Au": {"Vzz_1e21_V_per_m2": -24.2, "asymmetry": 0.65, "Vzz_axis": "towards a neighbouring Te", "isotope": "197Au", "quadrupole_coupling_size_MHz": 320, "highest_NQR_line_MHz": 171}, "Te1": {"Vzz_1e21_V_per_m2": 51.2, "asymmetry": 0.37}, "Te2": {"Vzz_1e21_V_per_m2": 51.7, "asymmetry": 0.48}, "S": {"Vzz_1e21_V_per_m2": -19.1, "asymmetry": 0.5, "isotope": "33S", "quadrupole_coupling_size_MHz": 32.0, "highest_NQR_line_MHz": 16.7}}}, "structure": {"cell": {"a": 4.105, "b": 6.654, "c": 8.613, "alpha": 106.85, "beta": 95.83, "gamma": 105.03}, "sites": [["Au", "2i", 0.1124, 0.2566, 0.0733], ["Te", "2i", 0.2982, 0.6941, 0.7063], ["Te", "2i", 0.516, 0.2215, 0.85], ["S", "2i", 0.1836, 0.2847, 0.6143]], "relaxed_in": "r²SCAN+rVV10", "starting_structure": "a calculated one from the Alexandria database"}, "ground_state": {"method": "r²SCAN+rVV10", "program": "dft", "energy_above_hull_meV_per_atom": 121, "magnetic_order": "none"}, "notes_on_the_results": {"notes": ["By Löwdin's projections in the DFT code, Au's d orbitals hold 9.64 electrons, and dxy + dx²−y² − (dxz + dyz)/2 − dz² is +0.15, with z along the axis of Vzz. These counts move charge from anions to cations, so they compare only between sites with like neighbours, and to about 0.03 electron. A positive imbalance makes Vzz more positive, but uneven p orbitals, which aren't counted, often outweigh it.", "The gradient at Au is less sure than the known error says. Those of linear gold(I) were 11 to 38% too small, and those of square-planar gold(III) up to 1.9 mm/s off, most of all where the measured one is near zero.", "At Te1, Te2 and S, a coarser mesh of k-points may change the gradient by up to a quarter, or by 0.04 × 10²¹ V/m² where it is small."]}, "run_times": {"this_property": ["r²SCAN+rVV10 single point with electric field gradients (8 atoms, 2,160 k-points): 2.9 min on 16 vCPUs (Intel Xeon).", "r²SCAN+rVV10 single point with electric field gradients on a coarser k-mesh as a check (8 atoms, 1,040 k-points): 42 s on 16 vCPUs (Intel Xeon).", "r²SCAN+rVV10 single point (8 atoms, 480 k-points): 26 s on 16 vCPUs (AMD EPYC).", "Together these used 65 vCPU-minutes."]}}